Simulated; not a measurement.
{"formula": "Sr2CaTaO6", "space_group": "P2_1/c", "property": "electronic permittivity and Born charges", "method": {"name": "HSE06 perturbation theory, with the ions held, on the structure from r²SCAN, in its magnetic order", "program": "dft", "known_error": "In our tests of HSE06 on 15 magnetic insulators, beside four in which it gave no value or didn't finish, the electronic permittivity was typically 6% from the measured one, and no crystal's mean error was much over 10%, except in two compounds of Eu, whose values were 20 and 51% too high."}, "notes": ["HSE06, or a U, can also open a gap in a crystal that is really a metal, and an insulator's response then doesn't apply to it.", "The indices and the reflectance, at normal incidence, hold well below the gap and above the vibrations, and the polarisability is by Clausius and Mossotti's relation. A single permittivity is a mean over directions, and the single index and the reflectance follow from the mean electronic permittivity. The principal indices are listed lowest first, and the birefringence is their spread.", "Tensors have x along a and y in the plane of a and b, and a Born tensor is that of the atom at its site's listed position, with a row for each direction of the field. An element's sites are numbered in the structure's order.", "The structure's stability wasn't tested in HSE06.", "The remaining notes are on the crystal's structure and ground state.", "r²SCAN can give a metal moments that are too large, or that the real one lacks, and can choose the wrong order."], "caution": "Some of these results are doubtful; see the notes after them.", "values": {"electronic_permittivity": 10.6, "refractive_index": 3.26, "principal_refractive_indices": [2.792, 3.177, 3.745], "birefringence": 0.953, "reflectance_below_the_gap": 0.282, "electronic_polarisability_Å3_per_formula_unit": 26.1, "electronic_permittivity_tensor": [[8.17, 0, -1.48], [0, 10.1, 0], [-1.48, 0, 13.6]], "born_charges_e": [{"site": "Sr", "mean": 2.98, "tensor": [[2.53, -2.83, 0.48], [3.35, 3.4, 0.57], [-0.61, 1.9, 3.0]]}, {"site": "Ca", "mean": 6.74, "tensor": [[5.21, -2.33, -2.38], [-4.13, 6.12, -0.8], [2.26, -0.12, 8.87]]}, {"site": "Ta", "mean": -10.4, "tensor": [[-2.98, -13.14, 3.62], [-12.14, -10.15, 1.37], [3.4, -0.44, -18.07]]}, {"site": "O1", "mean": -1.72, "tensor": [[-2.72, 1.88, -0.57], [1.12, -1.41, 0.42], [-0.91, 0.19, -1.04]]}, {"site": "O2", "mean": 0.37, "tensor": [[-0.53, 0.66, -1.05], [1.13, -0.87, -1.16], [-1.43, -0.64, 2.5]]}, {"site": "O3", "mean": 0.21, "tensor": [[-0.4, 2.41, 0.51], [2.65, 0.89, 0.53], [0.12, 1.12, 0.14]]}]}, "structure": {"cell": {"a": 5.807, "b": 5.98, "c": 10.072, "beta": 124.85}, "sites": [["Sr", "4e", 0.2315, 0.0479, 0.7459], ["Ca", "2a", 0, 0, 0], ["Ta", "2d", 0.5, 0, 0.5], ["O", "4e", 0.1834, 0.1902, 0.4568], ["O", "4e", 0.2594, 0.7308, 0.4461], ["O", "4e", 0.3623, 0.0336, 0.2696]], "relaxed_in": "r²SCAN", "starting_structure": "a calculated one from the Alexandria database"}, "ground_state": {"method": "r²SCAN", "program": "dft", "energy_above_hull_meV_per_atom": 89, "magnetic_order": "ferromagnetic", "kind_of_order_is_decided_in_this_method": false}, "notes_on_the_results": {"notes": ["Those differ slightly, which adds to the error of any difference between the runs, and can by itself fail a check.", "The field's first k-mesh was too coarse, so HSE06's response is from a finer one.", "The crystal has no gap in r²SCAN, and a separate run found one of 0.37 eV in HSE06. That gap is without spin–orbit coupling, which could narrow or close it.", "Where the gap without exact exchange is narrow or closed, as it is here, HSE06's electronic permittivity can be far off.", "The remaining notes are on the crystal's structure and ground state.", "The magnetic order is undecided, since the lowest states are too close to rank with confidence.", "The crystal's carriers and moments are those of holes in its anions' p bands. A functional without exact exchange spreads such holes too far, and so can a hybrid on the same symmetric structure. A real crystal would probably trap them, on single anions or in bonds between two, and not be a magnetic metal."]}, "run_times": {"this_property": ["HSE06 single point (20 atoms, 36 k-points, spin-polarised): 72 s on 16 vCPUs (Intel Xeon).", "HSE06 DFPT permittivity and Born charges with their ground state (20 atoms, 36 k-points, spin-polarised): 91 min on 32 vCPUs (Intel Xeon).", "PBEsol single point (20 atoms, 36 k-points, spin-polarised): 20 s on 4 vCPUs (Intel Xeon).", "PBEsol single point (20 atoms, 300 k-points, spin-polarised): 40 s on 16 vCPUs (Intel Xeon).", "PBEsol single point with band energies, 2 runs (20 atoms, 300 k-points, spin-polarised): 27 s (bands at 20 k-points) and 63 s (bands at 251 k-points) on 16 vCPUs (Intel Xeon).", "HSE06 DFPT permittivity and Born charges with their ground state (20 atoms, 108 k-points, further k-points of its own for the field's response, spin-polarised): 2.0 h on 32 vCPUs (Intel Xeon).", "Together these used 113 vCPU-hours."]}}